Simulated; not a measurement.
{"film": "amorphous In–Sn–Zn oxide (In:Sn:Zn = 4:1:1)", "defect": "a proton", "series": "Protons in whole cells of amorphous oxides, from film to film", "method": "Plane-wave PAW DFT in our DFT code, at the one k-point (¼, ¼, ¼) and at the film's own fixed lattice. r²SCAN found the structures, with the middle of a smooth cutoff at 330 eV in the searches and then at 540 eV. HSE06, DD-PBE0 and HISS are single points at those structures, at 510 eV. DD-PBE0 has 1/ε∞ = 0.248 of exact exchange, by the film's calculated ε∞, and HISS is a double range-separated hybrid. An even number of electrons was relaxed without spin, and then tested for a lower magnetic state in r²SCAN, but not in the hybrids. \"HSE06, relaxed\" has each structure converged again in HSE06. The search alone was at the k-point (½, ½, ½). A site is named by the metals about its O in the perfect film. The proton was relaxed from three starts on every O, and from more on the lower ones, with no anneal of the film. The hydride was relaxed in holes throughout the cell, and again about the lowest. A minimum or a hop wasn't kept if its atoms that move over 0.5 Å are 20 or more, and form a chain across the cell, and so join their own images. A glass can relax for good when it's disturbed. So at low or limiting minima the defect was undone and the film relaxed, and any gain of over 0.05 eV was added back there, and at each minimum that is nearer to that film than to the first. That test can miss a gain, so a low site may still owe some of its depth to one. It can also find a gain that a form hadn't taken, which puts that form too high. At −1, H was also searched throughout the cell as a hydroxyl beside two electrons that metals trap, mostly by drawing two metals together as the O between them made way, or by making room for a lone pair on any Sn, Sb or Ge. That search was at (¼, ¼, ¼), and passed over any form whose undoing left the glass itself lower. Each such form has its own correction for images. It had no hops, so how fast it arises is unknown. The table's energies are r²SCAN single points at 540 eV on the search's structures. An O's lowest minimum may also be one that the search for hops came upon, and the low sites were searched hardest. The cell's lowest were relaxed again at 540 eV. A formation energy has the Fermi level at the same method's conduction edge, with the atoms at rest, counts O from ½O₂ and H from ½H₂, and has Kumagai and Oba's correction for a charge's images, as the mean over the cell's converged structures at that charge. The level is the Fermi level at which the lowest forms that were found at the two charges tie, wherever they lie in the cell. It's counted from that edge, so one in the gap is negative. Lengths, charges and harmonic wavenumbers are r²SCAN's. A metal counts as bonded to O and to H within 2.65 and 2.45 Å for In, 2.6 and 2.35 Å for Sn and 2.5 and 2.25 Å for Zn. A bond to O is broken or made if it passes that by 0.15 Å on both sides.", "film's_making": "The film is modelled by 6 cubic and periodic cells of 150 atoms, with no surface and no hydrogen of their own. They're fully oxidised (In at +3, Sn at +4, Zn at +2), so no cation dopes them, and they have no carriers. A learned potential cooled each from a melt, at 30 K/ps from 1,900 to 700 K, at no pressure. Its cations began mixed at random, and cells so small can't show whether they would separate. r²SCAN relaxed the cells to zero pressure, though a cube keeps a shear stress, mostly of 1 to 2 GPa, and aged them: it put a vacancy (neutral, and +2) or a proton at each O, or a hydride beside each metal atom, relaxed, undid that and relaxed again, and kept forms that were over 0.04 eV lower with no O–O or metal–metal bond. A wider search can still find lower ones. A sputtered or ALD film isn't made so, and its structure may differ.", "known_errors": "The following tests are of the same methods in amorphous In–Ga–Zn oxides, and not in this film. In six cells of different compositions, r²SCAN's search for the proton went on with more starts at every O and about 70% more hops, which lowered the lowest site in one, by 0.06 eV. An anneal by a learned potential, of 32 ps at up to 900 K, then led to a deeper site in two, by 0.12 and 0.18 eV (9 and 15% of the long-range barrier), or in all six, by up to 0.5, if changes that span the cell count. None of those cells was of lowered density. Some of a site's depth in a hybrid may be a gain of the film's that r²SCAN lacks. The remaining tests were of defects at single sites in such films. Forms in five compositions were relaxed again in cells eight times as large, in r²SCAN at the lower cutoff and with no new search. Some bare vacancies then gave their electrons to the band, and fell by 0.4 to 1.5 eV (30% of r²SCAN's gap or more), so the small cell can hold forms that a film wouldn't. They were all three neutral ones whose filled level lay within 0.3 eV of the conduction edge, three of 13 from there to 0.7, and seven of nine at +1 within 0.6, but none of 13 deeper forms. With electrons kept at the defect, 39 levels moved by 0.05 eV (root mean square; 4% of that gap), and 81 formation energies by 0.06, but 20 others, in which more than five atoms move over 0.5 Å, by 0.18 (15%). At the same structures, 16 r²SCAN levels differed in VASP by 0.04 eV, and 40 formation energies by 0.07 (root mean squares; 3 and 5% of the gap). From each method's conduction edge, 29 levels lay on average 0.57 eV higher in r²SCAN than in the RPA with G₀W₀'s edge, and 0.40 higher in HSE06 (19 and 14% of G₀W₀'s gap). DD-PBE0's and HISS's differed from the RPA's by 2 and 5% of it (root mean squares), though their gaps are 17% wider. Those tests were made before the hydroxyl was searched at −1. With about twice the starts its energy stayed within 0.05 eV at 17 of 24 sites, fell at six, by up to 0.3 eV (about 25% of r²SCAN's gap), and rose at one, by 0.4. A site then also starts from the whole cell's other minima, which lowered about one in eight, by a median of 0.3 eV and up to 1.2. Others may be missed by as much. In cells eight times as large, 20 forms with two electrons trapped beside one H were relaxed again too. Five of the nine whose filled level lay over r²SCAN's conduction edge or within 0.3 eV of it gave them to the band, but none of 11 deeper ones. With their electrons kept, their levels moved by 0.05 eV (root mean square; 3% of r²SCAN's gap). With the hydroxyl, 13 r²SCAN levels differed in VASP by 0.02 eV (2% of the gap), and 11 lay on average 0.57 eV over the RPA's, HSE06's 0.36 over, DD-PBE0's 0.04 under and HISS's 0.06 over (19, 12, 1 and 2% of G₀W₀'s gap). The correction for images puts its whole charge at the H, which by a model of two point charges lowers its level by about 0.02 eV.", "lab_check": "Nothing that this method gives for defects in this film has been checked against measurements. Against six measured amorphous oxides with Sn or Mg, HSE06's gaps were on average 31% too narrow, and HISS's and DD-PBE0's 12 and 15% off (root mean squares). What follows is of the same method in oxides of In, Ga and Zn alone. We found no measured thermodynamic level or formation energy of this defect in an amorphous film, so those and their trends with composition are unchecked. r²SCAN and HSE06 make H a shallow donor in crystalline ZnO, In₂O₃ and β-Ga₂O₃, as H or muonium is observed to be, while DD-PBE0 and HISS put its (+1/−1) level 0.3 eV under β-Ga₂O₃'s conduction edge. In dense amorphous InGaZnO₄ each method makes the lowest H⁺ stabler than the lowest H⁻ up to the conduction edge, in all eight cells, and in HSE06 no neutral atom was stable at any of 58 sites, as measured carriers and muons imply. A hydroxyl beside two trapped electrons, which was searched after that check, is stabler than the cell's lowest H⁺ at the edge in one of them in DD-PBE0 and HISS, and in none in r²SCAN or HSE06. With no bar set, H⁻'s filled level there (at the 50 or so sites where it stood out from the valence band) was on average 27% shallower in HSE06 than a measured state that grows with H but may be OH's, and 3 to 6% deeper in HISS and DD-PBE0. Five of hydrogen's harmonic wavenumbers in crystalline ZnO and In₂O₃ were 5.3% from measured ones in r²SCAN (root mean square, with the stretches' anharmonicity taken out), which just misses our bar of 5%. HSE06's gap of amorphous InGaZnO₄ is 21% under measured ones, and DD-PBE0's and HISS's are 8 to 9% over.", "cell": {"name": "cell 4", "atoms": "In40 Sn10 Zn10 O90", "side_Å": 12.44, "film's_density_g/cm³": 6.72, "defects_per_cm³": "5e+20"}, "table_in_r²SCAN": {"columns": "the O and its metals; and at its lowest minimum, H's distances to that O and to the next in Å, the furthest move of an atom of the film in Å, and the energy. Energies are in eV, over the table's lowest.", "rows": ["60 In4 1.053 1.46 0.5 1.02", "61 In4 0.994 1.58 0.6 1.22", "62 In2SnZn 1.000 1.68 0.7 0.46", "63 In3 0.991 1.76 0.4 0.57", "64 In2Zn 0.966 2.83 1.4 0.36", "65 In4 0.982 1.95 0.8 0.56", "66 In3Sn 0.984 2.01 1.2 1.25", "67 In2Sn 1.022 1.67 0.5 0.44", "68 In2Zn 0.984 1.71 0.4 0.13", "69 In2Zn2 1.033 1.48 0.5 0.67", "70 In2Zn 0.980 1.85 0.5 0.68", "71 In2SnZn 0.970 2.16 0.9 1.43", "72 In2Sn2 1.026 1.51 0.5 1.51", "73 In3Zn 0.992 1.64 0.6 1.02", "74 In3Zn 0.976 2.01 0.5 0.43", "75 In2Sn 1.000 1.66 0.6 0.63", "76 InSn2 0.975 2.00 0.7 0.83", "77 In4 0.973 2.20 0.5 0.44", "78 In3Zn 0.983 1.81 0.6 0.65", "79 In4 0.997 1.68 0.9 0.92", "80 In3Zn 0.983 2.01 0.4 1.29", "81 In2SnZn 0.974 2.10 0.6 0.86", "82 In2Zn2 0.972 2.07 1.9 0.30", "83 In3 0.975 2.29 0.6 0.44", "84 In3SnZn 1.000 1.84 0.7 1.11", "85 InSn2Zn 0.979 1.99 0.4 1.23", "86 In4 0.970 2.44 0.6 1.64", "87 In3 1.003 1.68 0.6 0.59", "88 In4 1.006 1.62 0.5 0.79", "89 Sn2Zn 1.042 1.50 0.5 0.89", "90 In3Sn 1.035 1.47 0.6 0.68", "91 InSn2 0.982 2.00 0.4 0.92", "92 In2Zn2 0.968 2.59 1.0 0.50", "93 In4 0.981 2.01 0.5 0.68", "94 In2Sn 1.004 1.71 0.9 0.49", "95 In3Sn 1.008 1.60 0.6 1.23", "96 In2SnZn 0.973 2.25 0.6 1.52", "97 In2SnZn 1.008 1.53 0.5 1.41", "98 In4 1.014 1.57 1.2 0.46", "99 In2Sn2 0.974 2.14 0.8 1.68", "100 In3Sn 1.064 1.44 0.7 0.86", "101 InSn2 0.984 1.99 0.2 0.57", "102 In2Sn2 0.983 1.80 0.2 1.47", "103 In4 0.975 2.12 0.6 0.75", "104 In3Sn 0.972 2.29 0.6 1.81", "105 In2Zn2 0.967 2.27 1.1 0.61", "106 In2SnZn 0.974 2.28 0.6 1.28", "107 In3Zn 0.978 1.90 0.7 0.57", "108 InZn3 1.000 1.65 0.5 0.51", "109 In3Zn 1.002 1.71 0.9 0.67", "110 InSnZn 1.036 1.47 0.6 0.56", "111 In3Sn 1.027 1.53 0.6 0.69", "112 In2SnZn 1.006 1.57 0.7 0.89", "113 In4 0.985 1.71 0.6 0.59", "114 In3Zn 1.056 1.42 0.5 0.60", "115 In3Zn 1.046 1.42 0.5 0.68", "116 In3Sn 1.013 1.58 0.5 1.25", "117 In3 1.022 1.59 0.3 0.06", "118 In2Zn2 0.967 2.80 0.5 0.43", "119 InSn2 0.978 2.18 0.6 1.00", "120 In3 0.998 1.67 0.4 0.36", "121 In2SnZn 0.997 1.64 0.6 0.61", "122 InSnZn 0.971 2.21 0.7 1.13", "123 InSn2Zn 0.978 2.10 0.8 1.15", "124 In2SnZn 0.972 2.42 0.7 1.37", "125 In3Sn 0.974 1.97 0.4 1.19", "126 In3Zn 0.975 2.14 0.6 1.09", "127 In3Zn 0.986 1.75 0.7 1.01", "128 In3Zn 1.002 1.67 1.0 0.84", "129 In3 0.980 1.97 0.5 0.31", "130 In2Sn 1.016 1.58 0.3 0.35", "131 In2Sn 0.997 1.85 0.4 0.69", "132 In3Zn 1.015 1.61 0.7 0.56", "133 InSn2 1.045 1.46 0.4 0.94", "134 In3Zn 0.979 2.03 0.5 0.91", "135 In3Sn 1.016 1.56 0.8 0.46", "136 In2Sn 0.974 2.01 0.2 0.80", "137 In2Sn 0.977 1.99 0.5 0.39", "138 InSnZn 1.034 1.46 0.4 0.69", "139 In3Sn 0.989 1.87 0.5 1.06", "140 In3Sn 0.975 2.05 0.4 0.96", "141 In2Sn 0.976 2.10 0.5 0.68", "142 In4 0.984 1.96 0.5 0.83", "143 In2SnZn 0.988 1.90 0.7 0.44", "144 In2Sn 0.982 2.01 0.5 0.00", "145 In3 0.972 2.52 1.1 0.38", "146 In3 1.025 1.57 0.3 0.07", "147 In2Sn 0.970 2.18 0.4 0.88", "148 In2Sn 0.987 1.92 0.9 0.80", "149 In2Sn 0.973 2.58 0.5 0.93"], "mean_eV": 0.8, "standard_deviation_eV": 0.38, "mean_by_metals_eV": {"In3": "0.35 at 8 sites", "In2Zn": "0.39 at 3 sites", "In2Zn2": "0.50 at 5 sites", "In2Sn": "0.59 at 12 sites", "In3Zn": "0.79 at 13 sites", "InSnZn": "0.80 at 3 sites", "In4": "0.83 at 12 sites", "InSn2": "0.85 at 5 sites", "In2SnZn": "1.03 at 10 sites", "In3Sn": "1.04 at 11 sites", "In2Sn2": "1.55 at 3 sites"}}, "cell's_gap_eV": {"r²SCAN": 0.9, "HSE06": 1.91, "DD-PBE0": 2.58, "HISS": 2.82, "HSE06, relaxed": 1.98}, "lowest_at_charge_+1": [{"site": "O 144 (In2Sn)", "its_metals_in_the_perfect_film_(and_how_many_O_each_has)": "Sn at 2.01 Å (6 O), In at 2.06 Å (5 O), In at 2.20 Å (6 O)", "hydrogen_is": "a hydroxyl", "hydrogen": [{"nearest_O_Å": 0.982, "next_O_Å": 2.01, "between_those_O_Å": 2.99, "nearest_O's_metals": "Sn at 2.14 Å (6 O), In at 2.19 Å (6 O), In at 2.56 Å (6 O)", "Bader_charge_e": 0.61}], "H's_wavenumbers_cm⁻¹": [3442, 1093, 838], "film's_change": {"furthest_move": "O by 0.45 Å", "bonds_broken": "1 In–O", "bonds_made": "2 In–O"}, "atoms_within_3.5_Å_xyz": "H 0.00 0.00 0.00; O -0.27 0.17 0.93; O 0.39 -0.64 -1.87; O 2.23 0.67 -0.02; O -1.44 1.39 -1.24; Sn -2.04 1.34 0.69; In -0.01 -1.83 1.79; In 1.29 2.19 1.13; O -1.19 -2.52 0.19; In -1.55 -0.28 -2.52; Sn 2.09 0.44 -2.14; O 1.55 -2.63 0.41; In 1.03 -2.62 -1.66; O -0.85 2.86 1.39; O -3.20 -0.28 0.79; O 1.05 2.18 -2.44; In 3.16 -1.04 0.85", "formation_energy_eV": {"r²SCAN": -1.56, "HSE06": -1.44, "DD-PBE0": -1.14, "HISS": -1.06, "HSE06, relaxed": -1.39}}, {"site": "O 117 (In3)", "its_metals_in_the_perfect_film_(and_how_many_O_each_has)": "In at 2.03 Å (6 O), In at 2.07 Å (6 O), In at 2.08 Å (6 O)", "hydrogen_is": "a hydroxyl", "hydrogen": [{"nearest_O_Å": 1.021, "next_O_Å": 1.59, "between_those_O_Å": 2.61, "nearest_O's_metals": "In at 2.14 Å (6 O), In at 2.21 Å (6 O), In at 2.23 Å (6 O)", "Bader_charge_e": 0.63}], "H's_wavenumbers_cm⁻¹": [2642, 1242, 1165], "film's_change": {"furthest_move": "O by 0.29 Å"}, "atoms_within_3.5_Å_xyz": "H 0.00 0.00 0.00; O 0.31 -0.24 -0.94; O -0.54 0.49 1.41; O 1.18 2.23 -0.13; In -0.90 -1.95 -1.40; In 0.11 1.75 -1.89; O 1.75 -1.44 1.26; In 2.37 -1.07 -0.87; In 1.44 0.39 2.31; O -2.65 -0.74 -0.78; In -0.54 2.59 1.14; O -1.62 2.41 -0.70; In -2.21 -0.66 2.00; O -0.94 -3.12 0.36", "formation_energy_eV": {"r²SCAN": -1.5, "HSE06": -1.35, "DD-PBE0": -1.06, "HISS": -0.92, "HSE06, relaxed": -1.3}}, {"site": "O 68 (In2Zn)", "its_metals_in_the_perfect_film_(and_how_many_O_each_has)": "Zn at 1.99 Å (4 O), In at 2.10 Å (6 O), In at 2.11 Å (7 O)", "hydrogen_is": "a hydroxyl", "hydrogen": [{"nearest_O_Å": 0.962, "next_O_Å": 2.17, "between_those_O_Å": 3.07, "nearest_O's_metals": "Zn at 2.12 Å (4 O), In at 2.17 Å (6 O), In at 2.18 Å (6 O)", "Bader_charge_e": 0.56}], "H's_wavenumbers_cm⁻¹": [3769, 866, 603], "film's_change": {"furthest_move": "In by 0.32 Å"}, "atoms_within_3.5_Å_xyz": "H 0.00 0.00 0.00; O 0.78 -0.26 -0.51; O -1.83 1.11 0.34; O -0.48 -0.03 2.28; In -2.03 -1.04 1.01; O -1.54 -0.69 -1.96; In 2.10 1.47 -0.57; O -0.48 -2.59 0.33; Zn 0.35 -1.07 -2.41; O 0.31 2.27 -1.41; In 1.67 -2.12 0.18; O 1.39 1.89 1.38; In -1.56 1.40 -1.79; Sn -0.59 2.02 1.89; O 3.24 -0.33 -0.98; O 1.28 -2.65 -1.89", "formation_energy_eV": {"r²SCAN": -1.43, "HSE06": -1.36, "DD-PBE0": -1.07, "HISS": -1.07, "HSE06, relaxed": -1.3}}], "lowest_H⁻_at_charge_−1,_from_132_starts": [{"hydrogen_is": "H on metal", "hydrogen": [{"nearest_O_Å": 2.594, "its_metals": "In at 1.75 Å (4 O), In at 1.91 Å (5 O)", "Bader_charge_e": -0.38}], "H's_wavenumbers_cm⁻¹": [1806, 804, 627], "film's_change": {"furthest_move": "O by 1.07 Å", "move_over_0.5_Å": "3 O and 1 Zn", "bonds_broken": "6 In–O and 1 Zn–O", "bonds_made": "7 In–O and 1 Zn–O"}, "atoms_within_3.5_Å_xyz": "H 0.00 0.00 0.00; In 0.21 -1.73 0.12; In -0.54 1.30 -1.28; O -2.12 -0.25 -1.47; O 2.37 0.49 0.97; O -2.07 1.01 1.23; O 0.64 2.57 0.18; O 1.54 1.06 -2.03; O -1.80 -1.90 1.06; O 2.09 -1.78 -0.88; Sn -3.13 -0.48 0.31; In 1.32 1.81 2.27; O 1.06 -2.42 1.88; In 2.73 1.95 -0.49; O -0.01 0.66 3.35", "formation_energy_eV": {"r²SCAN": 1.44, "HSE06": 1.31, "DD-PBE0": 1.0, "HISS": 0.8, "HSE06, relaxed": 1.29}}, {"hydrogen_is": "H on metal", "hydrogen": [{"nearest_O_Å": 2.461, "its_metals": "In at 1.79 Å (5 O), In at 2.00 Å (5 O)", "Bader_charge_e": -0.39}], "H's_wavenumbers_cm⁻¹": [1581, 981, 636], "film's_change": {"furthest_move": "O by 0.70 Å", "move_over_0.5_Å": "3 O, 1 Zn and 1 In", "bonds_broken": "2 In–O", "bonds_made": "3 In–O"}, "atoms_within_3.5_Å_xyz": "H 0.00 0.00 0.00; In -0.09 -1.78 -0.18; In -0.69 1.15 -1.49; O 2.30 0.40 0.79; O -1.87 -0.70 -1.50; O 0.49 2.46 -0.07; O -2.27 0.86 0.97; O 1.37 0.91 -2.26; O 1.85 -1.87 -1.14; In 1.14 1.69 2.03; O -2.03 -2.06 0.91; O 0.85 -2.52 1.58; O -0.20 0.55 3.10; In 2.57 1.83 -0.73; Zn 0.34 -1.28 3.03; Sn -3.29 -0.65 0.04", "formation_energy_eV": {"r²SCAN": 1.53, "HSE06": 1.43, "DD-PBE0": 1.12, "HISS": 1.01, "HSE06, relaxed": 1.39}}], "level_(+1/−1)_with_H⁻_alone_at_−1,_from_the_conduction_edge_eV": {"r²SCAN": 1.5, "HSE06": 1.37, "DD-PBE0": 1.07, "HISS": 0.94, "HSE06, relaxed": 1.34}, "methods_agree_on_its_sign": true, "lowest_hydroxyls_beside_two_trapped_electrons_at_charge_−1,_from_376_starts": [{"hydrogen_is": "a hydroxyl", "hydrogen": [{"nearest_O_Å": 0.981, "next_O_Å": 1.74, "between_those_O_Å": 2.58, "nearest_O's_metals": "In at 2.24 Å (7 O), In at 2.30 Å (5 O), In at 2.37 Å (6 O)", "Bader_charge_e": 0.6}], "trapped_electrons": {"of_the_highest_filled_level": "In with 4 O has 24% (and gains 0.69 e), In with 5 O has 10% (and gains 0.23 e)", "closest_of_those_metals": "In–In at 2.88 Å, against 3.34 in the perfect film"}, "H's_wavenumbers_cm⁻¹": [3380, 1056, 873], "film's_change": {"furthest_move": "O by 1.27 Å", "move_over_0.5_Å": "2 O and 1 Zn", "bonds_broken": "4 In–O and 1 Zn–O", "bonds_made": "5 In–O and 1 Zn–O"}, "atoms_within_3.5_Å_xyz": "H 0.00 0.00 0.00; O -0.20 -0.78 -0.56; O -0.10 0.57 1.64; O 1.48 1.43 -0.47; In -1.51 -1.01 1.40; In 0.47 0.38 -2.35; Sn 2.03 0.82 1.37; In 1.43 -2.41 -0.54; O -2.29 1.39 -1.23; O 2.59 -1.09 0.92; O -0.18 -2.61 1.94; O 1.46 -1.52 -2.50; Sn -0.57 2.50 2.11", "formation_energy_eV": {"r²SCAN": 0.71, "HSE06": 0.52, "DD-PBE0": 0.23, "HISS": 0.22, "HSE06, relaxed": 0.47}, "notes": ["Here, in r²SCAN and HSE06, the highest filled level lies over the conduction edge or within 0.3 eV of it, so in a larger cell the band may take its electrons.", "The film doesn't go back once this form is undone, but in r²SCAN stays 0.07 eV over where it began, which could hide a gain of its own."]}], "that_level_with_the_lower_of_H⁻_and_a_hydroxyl_beside_two_trapped_electrons_eV": {"r²SCAN": 1.14, "HSE06": 0.98, "DD-PBE0": 0.69, "HISS": 0.65, "HSE06, relaxed": 0.93}, "methods_agree_on_that_one's_sign": true, "note_on_it": "In r²SCAN and HSE06 it rests on a shallow trap, whose electrons the band may take in a larger cell.", "notes": ["The defect was undone at 63 minima of charge +1, and the film gained under 0.05 eV at each."], "run_times": ["rough r²SCAN relaxations of a search, in our DFT code, 170 runs (150 to 151 atoms): 55 to 3,232 s each on 4 vCPUs (AMD EPYC, AMD EPYC 9755, Intel Xeon).", "r²SCAN single points at the search's sites, with the search for lower states, in our DFT code, 4 runs (151 atoms): 88 to 182 s each on one H100.", "r²SCAN relaxation and single point, in our DFT code, 10 runs (150 to 151 atoms): 162 to 826 s each on 8 vCPUs (AMD EPYC, AMD EPYC 9755, Intel Xeon).", "single points in HSE06, DD-PBE0, HISS, with the search for lower states, in our DFT code, 21 runs (150 to 151 atoms): 36 to 51 s each on one H100.", "HSE06 relaxation and single point, in our DFT code, 9 runs (150 to 151 atoms): 20 to 30 s each on one H100.", "single points in r²SCAN, HSE06, DD-PBE0, HISS, with the search for lower states, in our DFT code (150 atoms): 99 s on one H100.", "single points in HSE06, with the search for lower states, in our DFT code (150 atoms): 33 s on one H100.", "the whole cell's rough r²SCAN force constants, by finite differences, in our DFT code, 17 runs (151 atoms): 101 to 147 s each on one H100.", "r²SCAN saddle search and single point, in our DFT code, 12 runs (151 atoms): 208 to 788 s each on 8 vCPUs (AMD EPYC, Intel Xeon).", "HSE06 saddle search and single point, in our DFT code, 11 runs (151 atoms): 26 to 55 s each on one H100.", "the molecule H₂ in each method, in our DFT code (2 atoms): 56 s on one H200.", "r²SCAN force constants by finite differences, in our DFT code, 8 runs (151 atoms): 211 to 793 s each on 8 vCPUs (AMD EPYC, Intel Xeon)."]}